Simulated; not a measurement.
{"formula": "Rb6AgI5", "space_group": "C2/m", "property": "electric field gradients and quadrupole couplings", "method": {"name": "r²SCAN+rVV10", "program": "dft", "known_error": "In our tests on 74 crystals, 83 quadrupole couplings of various elements lay typically 10% from the measured ones, and within 25% four times in five, though small ones can be far off."}, "notes": ["The gradients are for atoms at rest. Vzz is the tensor's principal value of largest size. A coupling is the size of eQVzz/h, for the isotope's tabulated quadrupole moment Q (Stone, IAEA, INDC(NDS)-0833, 2021). A site's number counts its element's sites in the structure's order.", "Spin–orbit coupling is left out, which can move the gradients at and beside I. In our tests it moved some heavy elements' by next to nothing, and Bi's in Bi₂Se₃ by over half.", "The remaining notes are on the crystal's structure and ground state.", "r²SCAN+rVV10 puts Cu's and Ag's filled d levels too high, so such a compound's gap is typically 1 to 2 eV too narrow, and can close."], "values": {"sites": {"Rb1": {"Vzz_1e21_V_per_m2": 0.75, "asymmetry": 0.09, "isotope": "87Rb", "quadrupole_coupling_size_MHz": 2.41, "highest_NQR_line_MHz": 1.2}, "Rb2": {"Vzz_1e21_V_per_m2": 0.74, "asymmetry": 0.07, "isotope": "87Rb", "quadrupole_coupling_size_MHz": 2.38, "highest_NQR_line_MHz": 1.19}, "Ag": {"Vzz_1e21_V_per_m2": -0.022, "asymmetry": 0.69}, "I1": {"Vzz_1e21_V_per_m2": -0.64, "asymmetry": 0.42, "Vzz_axis": "along b", "isotope": "127I", "quadrupole_coupling_size_MHz": 10.6, "highest_NQR_line_MHz": 3.09}, "I2": {"Vzz_1e21_V_per_m2": -0.48, "asymmetry": 0.02, "Vzz_axis": "at 52° to its shortest bond (to Rb)", "isotope": "127I", "quadrupole_coupling_size_MHz": 8.01, "highest_NQR_line_MHz": 2.4}, "I3": {"Vzz_1e21_V_per_m2": -0.4, "asymmetry": 0.48, "Vzz_axis": "at 40° to its shortest bond (to Rb)", "isotope": "127I", "quadrupole_coupling_size_MHz": 6.68, "highest_NQR_line_MHz": 1.92}}}, "structure": {"cell": {"a": 8.92, "b": 15.449, "c": 8.919, "beta": 109.48}, "sites": [["Rb", "4i", 0.2474, 0, 0.7508], ["Rb", "8j", 0.2479, 0.1653, 0.2481], ["Ag", "2a", 0, 0, 0], ["I", "2d", 0, 0.5, 0.5], ["I", "4g", 0, 0.3336, 0], ["I", "4h", 0, 0.1678, 0.5]], "relaxed_in": "r²SCAN+rVV10", "starting_structure": "a calculated one from the Alexandria database"}, "ground_state": {"method": "r²SCAN+rVV10", "program": "dft", "energy_above_hull_meV_per_atom": 52, "magnetic_order": "none"}, "notes_on_the_results": {"notes": ["By Löwdin's projections, I1's p orbital along the axis of Vzz holds 1.92 electrons, and the two across it 1.92 each on average; I2's p orbital along the axis of Vzz holds 1.92 electrons, and the two across it 1.92 each on average; I3's p orbital along the axis of Vzz holds 1.92 electrons, and the two across it 1.92 each on average. These counts move charge from anions to cations, so they compare only between sites with like neighbours, and to about 0.03 electron. In our tests an imbalance of under 0.2 electron followed the gradient poorly."]}, "run_times": {"this_property": ["r²SCAN+rVV10 single point with electric field gradients (12 atoms, 80 k-points): 23 s on 16 vCPUs (Intel Xeon).", "r²SCAN+rVV10 single point (12 atoms, 80 k-points): 23 s on 16 vCPUs (Intel Xeon).", "Together these used 12 vCPU-minutes."]}}